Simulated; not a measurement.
{"formula": "BaCl2", "space_group": "P-62m", "property": "electronic permittivity and Born charges", "method": {"name": "HSE06 perturbation theory, with the ions held, on the structure from r²SCAN+rVV10", "program": "dft", "known_error": "In our tests of HSE06 on 19 crystals without moments, the electronic permittivity was typically 2% from the measured one, and at worst 35% too low."}, "notes": ["The indices and the reflectance, at normal incidence, hold well below the gap and above the vibrations, and the polarisability is by Clausius and Mossotti's relation. A single permittivity is a mean over directions, and the single index and the reflectance follow from the mean electronic permittivity. The principal indices are listed lowest first, and the birefringence is their spread.", "Tensors have x along a and y in the plane of a and b, and a Born tensor is that of the atom at its site's listed position, with a row for each direction of the field. An element's sites are numbered in the structure's order.", "The structure's stability wasn't tested in HSE06.", "The remaining notes are on the crystal's structure and ground state.", "The gap of a halide in r²SCAN+rVV10 is typically 25 to 35% too narrow, by our tests."], "values": {"electronic_permittivity": 3.07, "refractive_index": 1.75, "principal_refractive_indices": [1.739, 1.759, 1.759], "birefringence": 0.02, "reflectance_below_the_gap": 0.075, "electronic_polarisability_Å3_per_formula_unit": 8.42, "electronic_permittivity_tensor": [[3.09, 0, 0], [0, 3.09, 0], [0, 0, 3.02]], "born_charges_e": [{"site": "Ba1", "mean": 2.65, "tensor": [[2.52, 0, 0], [0, 2.52, 0], [0, 0, 2.9]]}, {"site": "Ba2", "mean": 2.66, "tensor": [[2.8, 0.02, 0], [-0.02, 2.8, 0], [0, 0, 2.4]]}, {"site": "Cl1", "mean": -1.34, "tensor": [[-1.16, 0, 0], [0, -1.45, 0], [0, 0, -1.4]]}, {"site": "Cl2", "mean": -1.32, "tensor": [[-1.51, 0, 0], [0, -1.29, 0], [0, 0, -1.17]]}]}, "measured": ["Measured on BaCl2 (α, Pnma): refractive index 1.73 (at 589 nm).", "Measured on BaCl2 (α, Pnma): refractive index 1.736."], "structure": {"cell": {"a": 8.052, "c": 4.613}, "sites": [["Ba", "1a", 0, 0, 0], ["Ba", "2d", "1/3", "2/3", 0.5], ["Cl", "3f", 0.4109, 0, 0], ["Cl", "3g", 0.7439, 0, 0.5]], "relaxed_in": "r²SCAN+rVV10", "starting_structure": "a calculated one from the Materials Project"}, "ground_state": {"method": "r²SCAN+rVV10", "program": "dft", "energy_above_hull_meV_per_atom": 0, "magnetic_order": "none"}, "run_times": {"this_property": ["HSE06 single point (9 atoms, 16 k-points): 7 s on 16 vCPUs (Intel Xeon).", "HSE06 DFPT permittivity and Born charges with their ground state (9 atoms, 16 k-points, further k-points of its own for the field's response): 44 s on 16 vCPUs (Intel Xeon).", "Together these used 14 vCPU-minutes."]}}